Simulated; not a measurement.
{"formula": "Li5Nb6O18", "space_group": "P1", "property": "band gap and magnetic moments under pressure", "method": {"name": "r²SCAN, from cells of slightly less and more volume with the shape and atoms relaxed, at 0 K", "program": "dft", "known_error": "In our tests of r²SCAN on nine mostly stiff crystals without moments, the gap's dE/d ln V was on average 1.0 eV from the measured one and its dE/dP 7 meV per GPa, though a soft crystal's error per GPa can be many times that, and those tests say nothing of a magnet's slopes."}, "notes": ["The remaining notes are on the crystal's structure and ground state.", "Where the moments lie on non-metals, the gap in r²SCAN can be far narrower than a hybrid functional's.", "r²SCAN can choose the wrong magnetic order, or give one to a crystal that really has none."], "caution": "Some of these results are doubtful; see the notes after them.", "values": {"gap_slope_with_pressure_meV_per_GPa": -4.7, "gap_slope_with_log_volume_eV": 0.49, "least_direct_gap_slope_with_log_volume_eV": null, "log_moment_slope_with_log_volume": null, "hydrostatic_bulk_modulus_GPa": 104}, "structure": {"cell": {"a": 7.54, "b": 8.903, "c": 11.066, "alpha": 105.77, "beta": 95.29, "gamma": 113.27}, "sites": [["Li", "1a", 0, 0, 0], ["Li", "1a", -0.0083, 0.9805, 0.5012], ["Li", "1a", 0.165, 0.3285, 0.8285], ["Li", "1a", 0.3346, 0.6608, 0.6684], ["Li", "1a", 0.3255, 0.6504, 0.1701], ["Li", "1a", 0.4936, 0.9862, 0.5029], ["Li", "1a", 0.5011, 0.9951, 0.0052], ["Li", "1a", 0.6607, 0.3214, 0.3256], ["Li", "1a", 0.8295, 0.6548, 0.6589], ["Li", "1a", 0.8264, 0.6566, 0.1745], ["Nb", "1a", 0.1073, 0.6465, 0.3871], ["Nb", "1a", 0.1172, 0.6694, 0.8808], ["Nb", "1a", 0.2725, 0.9775, 0.2134], ["Nb", "1a", 0.2851, 0.0013, 0.7208], ["Nb", "1a", 0.4215, 0.3141, 0.528], ["Nb", "1a", 0.4375, 0.3218, 0.0513], ["Nb", "1a", 0.6152, 0.6614, 0.8925], ["Nb", "1a", 0.6078, 0.6534, 0.3817], ["Nb", "1a", 0.7789, 0.9886, 0.7149], ["Nb", "1a", 0.7795, -0.0082, 0.226], ["Nb", "1a", 0.9311, 0.3354, 0.0312], ["Nb", "1a", 0.9383, 0.3232, 0.553], ["O", "1a", 0.005, 0.9058, 0.6738], ["O", "1a", -0.0008, 0.9056, 0.179], ["O", "1a", 0.0049, 0.5292, 0.1779], ["O", "1a", 0.0122, 0.5407, 0.6838], ["O", "1a", 0.2506, 0.4137, 0.5589], ["O", "1a", 0.2454, 0.4043, 0.0537], ["O", "1a", 0.2527, 0.7811, 0.5543], ["O", "1a", 0.2642, 0.7878, 0.0569], ["O", "1a", 0.2937, 0.8602, 0.3245], ["O", "1a", 0.2953, 0.1088, 0.0737], ["O", "1a", 0.2996, 0.1166, 0.5773], ["O", "1a", 0.3019, 0.8648, 0.8262], ["O", "1a", 0.3331, 0.2047, 0.8491], ["O", "1a", 0.3404, 0.5788, 0.8463], ["O", "1a", 0.3368, 0.5845, 0.3411], ["O", "1a", 0.3493, 0.2004, 0.3455], ["O", "1a", 0.5741, 0.0544, 0.7081], ["O", "1a", 0.5866, 0.0747, 0.2206], ["O", "1a", 0.5922, 0.4524, 0.2211], ["O", "1a", 0.6005, 0.4795, 0.7142], ["O", "1a", 0.6263, 0.5233, 0.4875], ["O", "1a", 0.6311, 0.5334, 0.9962], ["O", "1a", 0.6349, 0.771, 0.7397], ["O", "1a", 0.6278, 0.7747, 0.2382], ["O", "1a", 0.6594, 0.2348, 0.0099], ["O", "1a", 0.6651, 0.2415, 0.5184], ["O", "1a", 0.683, 0.8809, 0.0169], ["O", "1a", 0.6826, 0.8685, 0.5123], ["O", "1a", 0.9167, 0.7358, 0.38], ["O", "1a", 0.9242, 0.7488, 0.8915], ["O", "1a", 0.9231, 0.1165, 0.3948], ["O", "1a", 0.9237, 0.1208, 0.8855], ["O", "1a", 0.9444, 0.1736, 0.1359], ["O", "1a", 0.9493, 0.4394, 0.4108], ["O", "1a", 0.9632, 0.1934, 0.6586], ["O", "1a", 0.9752, 0.4499, 0.905]], "relaxed_in": "r²SCAN", "starting_structure": "a calculated one from the Materials Project"}, "ground_state": {"method": "r²SCAN", "program": "dft", "energy_above_hull_meV_per_atom": 54, "band_gap_eV": 1.09, "magnetic_order": "ferromagnetic", "kind_of_order_is_decided_in_this_method": false}, "notes_on_the_results": {"notes": ["With 2% less and more volume (steps of 0.02 in ln V), and the shape and atoms relaxed, in the same magnetic order, the pressure changes by +2.20 and −1.98 GPa, which is a bulk modulus of 104 GPa. Each 1% of volume changes a by 0.33%, b by 0.38% and c by 0.27%, and the angles too.", "The r²SCAN gap changes by −10 meV when squeezed and by +10 meV when stretched, so dE/d ln V is 0.49 eV and dE/dP is −4.7 meV per GPa.", "The least direct gap is given no slope, since the cell folds the bands of a smaller one.", "The moments are too weak for a slope, at 0.041 μB per atom. From the squeezed cell to the stretched one, the integral of the spin density's size is 0.041, 0.041 and 0.041 μB per atom.", "A slope of under 1 eV in the volume is within the method's error, so even its sign is unsure.", "The remaining notes are on the crystal's structure and ground state.", "The magnetic order is undecided, since the lowest states are too close to rank with confidence."]}, "run_times": {"this_property": ["r²SCAN relaxation in a fixed cell, 9 runs (58 atoms, 60 k-points, spin-polarised): from 4.6 min (6 steps) to 12 min (11 steps) on 16 vCPUs (AMD EPYC), summing to 78 min.", "r²SCAN single point with band energies, 3 runs (58 atoms, 60 k-points, spin-polarised): from 2.4 min (bands at 41 k-points) to 2.7 min (bands at 57 k-points) on 16 vCPUs (AMD EPYC), summing to 7.6 min.", "Together these used 23 vCPU-hours."]}}